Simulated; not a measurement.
{"what": "Modifying a surface, as before an etch: added N, on bare Mo(110)", "coverage": "3 N atoms in the cell, which is 3.6 per nm², or 1/4 for each (1×1) cell of the unreconstructed face", "series": "The coverage changes, through 1, 3, 4, 6, 9 and 12 in the cell.", "method": "Plane-wave PAW DFT in our DFT code, with a smooth cutoff centred on 570 eV, a shifted 4×4 mesh, a dipole correction, and Gaussian smearing of 0.2 eV, extrapolated to zero. Slabs and gases were relaxed in r²SCAN+rVV10. RPBE and rev-vdW-DF2 are single points on the r²SCAN+rVV10 structures and lattice, and of those only rev-vdW-DF2 has dispersion. The cell keeps the untreated lattice, so a modified layer can be strained. Energies have no zero-point, thermal or spin–orbit terms, and none is a barrier. Each slab's energy had a search for lower electronic states, spin-polarised ones included. Each gas is the lowest of a few shapes, in each functional's own lowest spin, which needn't be the measured ground state.", "starting_surface": "Mo₆₀, over 83.9 Å². The slab was cut from the bulk crystal, with 5 atomic layers. The lowest 2 are held at the bulk's places.", "search": "Basin hopping with short anneals, on the learned potentials PET-MAD-XS and PET-MAD-S (1.6), which have no spin, tried 6,840 structures, with the added atoms on the surface, in its bonds and beneath it. The lowest structures at a lower coverage (repeated at other sites) were also tried here, first on a learned potential. The surface's own atoms could move, but none was added or lost. A structure didn't count if a molecule had come off, if two like added atoms had bonded, if one lay among the held atoms, or if it stood over 6 Å above the starting top. DFT calculated 16 of them and relaxed 6, with PET-MAD-S choosing the optimiser's steps. DFT ranked them without spin, apart from the few that had a search for lower states. The lowest in this cell needn't be the real surface's form, nor one that it can reach.", "known_errors": "This kind's check against measurements passed for structures, and missed for energies and levels. In r²SCAN+rVV10, 25 bond lengths of adatoms on metals, Si and Ge were off by a mean 1.3% (0.03 Å), and the commonest site was right in all 30 layers, though for I on Ni(100) the lowest structure was a rebuilt one, and not the measured overlayer. It overbound H, O, Cl and I on metals by a mean 12% of the bond to the free atom (0.41 eV in 14 cases, against a mark of 8%), and by 28% in the four with a halogen. On those 14, rev-vdW-DF2 erred by 12% and RPBE by 5%. They take the lowest calculated coverage, which can be below the measured one. In r²SCAN+rVV10, eight changes of a work function, ionisation energy or electron affinity were off by a mean 38% (0.51 eV, against a mark of 25%), and 11 of 12 measured signs were right. The largest error was 87% (2.6 eV), for O on diamond, where the search found a rebuilt layer that the real surface needn't have. Against nine measured enthalpies of reactions among main-group gases, the bare electronic energies were off by a mean 2% (0.16 eV) in r²SCAN+rVV10, 8% in RPBE, 5% in rev-vdW-DF2 and 2% in HSE06. Against four of tungsten's fluorides, which also lack spin–orbit coupling, r²SCAN+rVV10 overbound by a mean 7% (0.9 eV). Removal energies haven't been checked against measurements, and aren't etch rates. They can jump by several eV between coverages, with how well the hole heals. Of about 1,600 whose remaining atoms another calculation also reached, a fifth were over 10% lower with the rest in its lowest known form. RPBE's removal energies can be far below the others'. In one test each on Si, TiN and HfO₂, relaxing the slabs in RPBE at its own volume raised them by 1, 5 and 19% (up to 0.65 eV), which closed under a fifth of that difference. A second search, twice as hard and from another seed, ended over 0.05 eV a cell above or below the first in 3 of 78 plain overlayers, and in 33 of 76 rebuilt layers. Those 33 differed by a median 3% of the mean reaction energy (0.04 eV), and four by over 10%. On the same structures and one k-point, VASP differed from our DFT code by a mean 0.7% in both 173 reaction energies (0.01 eV) and 100 removal energies (0.03 eV). We relaxed two coverages of F on this face again in r²SCAN+rVV10, on a slab with two more free layers. That moved their mean energies from F₂ by under 1%, and their changes of the work function by at most 0.07 eV (3%).", "lowest_structure_in_r²SCAN+rVV10": "The added atoms lie on the surface, and break none of its back bonds.", "reaction_energies_eV (negative is downhill)": [{"reaction": "1/2 N₂(g) → N(surface)", "mean_from_the_starting_surface": {"r²SCAN+rVV10": -2.06, "RPBE": -1.48, "rev-vdW-DF2": -1.88}, "methods_on_its_sign": "they agree", "mean_from_1_to_3_in_the_cell": {"r²SCAN+rVV10": -2.15, "RPBE": -1.57, "rev-vdW-DF2": -1.97}}, {"reaction": "N(g) → N(surface)", "mean_from_the_starting_surface": {"r²SCAN+rVV10": -6.85, "RPBE": -6.54, "rev-vdW-DF2": -7.04}, "methods_on_its_sign": "they agree"}, {"reaction": "NH₃(g) → N(surface) + 3/2 H₂(g)", "mean_from_the_starting_surface": {"r²SCAN+rVV10": -1.06, "RPBE": -0.68, "rev-vdW-DF2": -1.04}, "methods_on_its_sign": "they agree"}], "taking_off_an_atom": {"about": "The energy to take one atom of the surface into the gas, alone or with ligands from within 5 Å. PET-MAD-S ranked up to 12 unlike atoms that have enough within that reach, mostly with only their own and the nearest others, and DFT relaxed what the easiest of those left behind. That had no further search, so each value is an upper bound on its reaction's energy in this cell. A lone atom was taken from a modified site. Bonds and moves are net changes, since a like atom can drop into the hole. Only these products were tried.", "from_this_surface": [{"leaves_as": "Mo(g)", "its_unpaired_electrons_in_r²SCAN+rVV10": 6, "energy_eV": {"r²SCAN+rVV10": 7.25, "RPBE": 6.67, "rev-vdW-DF2": 7.86}, "methods_on_the_sign": "they agree", "bonds_cut": {"Mo–Mo": 6, "Mo–N": 1}, "net_bonds_gained_by_the_rest": {"Mo–N": 1}, "atoms_tried": 2, "largest_move_of_the_rest_Å": 1.04}], "from_the_starting_surface": [{"leaves_as": "Mo(g)", "its_unpaired_electrons_in_r²SCAN+rVV10": 6, "energy_eV": {"r²SCAN+rVV10": 7.62, "RPBE": 7.07, "rev-vdW-DF2": 8.24}, "methods_on_the_sign": "they agree", "bonds_cut": {"Mo–Mo": 6}, "atoms_tried": 1, "largest_move_of_the_rest_Å": 0.08}]}, "the_modified_layer": {"about": "All in r²SCAN+rVV10, as means over each group. For the surface's own atoms, two numbers are the values before and after the modification. Bonds are judged by distance. A back bond joins two of the starting surface's atoms, other than H and terminal groups, and counts as broken once it's 25% longer or another atom has gone into it. ICOHP (more negative for a stronger covalent bond, and not a bond energy) and the bond order ICOBI come from our DFT code's own, still provisional projection, and compare only between bonds of the same elements. Bader's charges are left out where their basins are in doubt. Löwdin's depend on the projection, and show only trends.", "added_atoms": [{"atoms": "3 N, bonded to 3 Mo", "height_over_those_Å": 1.07, "Bader_charge_e": -1.29, "Löwdin_charge_e": -0.72, "N–Mo": {"length_Å": 2.016, "range_Å": [1.94, 2.17], "ICOHP_eV": -5.1, "ICOBI": 0.78}}], "lowest_and_highest_added_atom_over_the_starting_top_Å": [1.16, 1.16], "mean_distance_to_the_nearest_like_added_atom_Å": {"N": 5.45}, "the_surface's_atoms": [{"atoms": "9 Mo, bonded to 1 N of the added atoms", "rise_Å": 0.09, "Bader_charge_e": [-0.07, 0.35], "change_of_Löwdin_charge_e": 0.23, "back_bonds_an_atom": {"before": 6.0, "kept": 6.0}, "kept_back_bonds": {"to": "Mo", "length_Å": [2.695, 2.723], "ICOHP_eV": [-2.27, -2.02], "ICOBI": [0.627, 0.532]}}], "broken_back_bonds_in_the_cell": 0}, "levels_eV": {"work_function_before_and_after": {"r²SCAN+rVV10": [4.66, 5.03], "RPBE": [4.38, 4.77], "rev-vdW-DF2": [4.78, 5.18]}, "its_change": {"r²SCAN+rVV10": 0.37, "RPBE": 0.38, "rev-vdW-DF2": 0.4}}, "other_structures": {"others_that_r²SCAN+rVV10_relaxed_to_within_0.01_to_0.2_eV_a_cell": 2, "some_with_other_sites_or_bonds (which needn't be the next lowest)": [{"r²SCAN+rVV10_energy_above_this_one_eV_a_cell": 0.1, "added_atoms": "2 N bonded to 3 Mo; 1 N bonded to 4 Mo. Broken bonds of the surface's own: 0."}, {"r²SCAN+rVV10_energy_above_this_one_eV_a_cell": 1.27, "added_atoms": "2 N bonded to 5 Mo; 1 N bonded to 4 Mo. Broken bonds of the surface's own: 1. New ones: 2."}]}, "structure": {"about": "Relaxed in r²SCAN+rVV10, in Cartesian Å, and without its 36 deepest atoms.", "cell": [[10.428, 0.0, 0.0], [-3.792, 8.044, 0.0], [0.0, 0.0, 28.0]], "added": ["N -1.60 7.08 11.96", "N 3.14 4.40 11.96", "N 7.88 1.72 11.96"], "others": ["Mo -0.95 2.02 10.90", "Mo 0.00 7.39 10.90", "Mo 1.89 3.36 10.90", "Mo 6.63 0.68 10.90", "Mo 4.74 4.71 10.90", "Mo 7.58 6.04 10.90", "Mo 1.39 0.73 10.87", "Mo 7.08 3.41 10.87", "Mo 2.34 6.09 10.87", "Mo 4.31 1.92 10.78", "Mo 5.26 7.28 10.78", "Mo -0.43 4.60 10.78", "Mo 3.79 6.70 8.71", "Mo 8.53 4.02 8.71", "Mo 2.84 1.34 8.71", "Mo 0.95 5.37 8.71", "Mo 0.00 0.00 8.71", "Mo 5.69 2.68 8.71", "Mo -1.42 6.71 8.67", "Mo 3.32 4.02 8.67", "Mo 8.06 1.34 8.67", "Mo 1.43 8.03 8.62", "Mo 0.48 2.67 8.62", "Mo 6.17 5.35 8.62"]}, "run_times": ["r²SCAN+rVV10 relaxation of the starting surface in our DFT code, with other functionals' single points (60 atoms): 2,404 s on 16 vCPUs (AMD EPYC).", "r²SCAN+rVV10 relaxations of a gas in our DFT code, with other functionals' single points, 5 runs (1 to 4 atoms): 29 to 924 s each on 8 vCPUs (AMD EPYC, Intel Xeon).", "relaxations with the treatment undone, on the learned potential PET-MAD-S (1.6): 13 s on 32 vCPUs (AMD EPYC 9755).", "r²SCAN+rVV10 relaxations of the surfaces that products leave behind, in our DFT code, with other functionals' single points, 2 runs (59 to 62 atoms): 1,199 to 1,392 s each on 32 vCPUs (AMD EPYC).", "basin hopping on the learned potentials PET-MAD-XS and PET-MAD-S (1.6), 2 runs (63 atoms): 464 to 512 s each on 16 vCPUs (AMD EPYC).", "r²SCAN+rVV10 relaxations of a coverage's candidates in our DFT code, with other functionals' single points (63 atoms): 4,510 s on 32 vCPUs (Intel Xeon).", "relaxations with a learned potential, and not DFT (63 atoms): 1 s on one shared H100."]}